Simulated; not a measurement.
{"formula": "Ni", "space_group": "Fm-3m", "property": "the thermal expansion, the Grüneisen parameter, and the volume and bulk modulus when warm", "method": {"name": "quasi-harmonic phonons, starting from the crystal as relaxed in r²SCAN", "program": "The DFT code; the learned potential PET-OMat", "settings": {"functional": "PBEsol", "axes": false}, "run_in": "PBEsol", "by_quantity": ["bulk modulus: PBEsol, Reuss's bound at 300 K, on the crystal relaxed again in that", "Grüneisen parameter, linear thermal expansion: PBEsol, quasi-harmonic to first order, at 300 K, on the crystal relaxed again in that", "heat capacity: PBEsol, quasi-harmonic to first order, at constant pressure, with the electrons' part, if any, at 300 K, on the crystal relaxed again in that", "mean linear thermal expansion: PBEsol, quasi-harmonic to first order, on the crystal relaxed again in that"], "in_general": "Phonons at a few wavevectors are calculated with the crystal pulled and pushed, after relaxing it in the chosen functional. Grüneisen's relation gives the expansion, at the volume of 0 K. Further anharmonicity and magnetic disorder are left out. For 50 simple crystals at 300 K, PBEsol and r²SCAN were typically 5–10% off measurement, and one time in ten a quarter off (Adachi, 2009; Corruccini and Gniewek, 1961; others). The DFT code gives the forces and stresses. Our own scripts take the compliance and the phonons by finite differences, and sum over the modes. Learned potentials, on structures that they relaxed, usually guide the choice of wavevectors and swelling.", "caveats": ["Learned potentials only chose its wavevectors and screened its stability.", "Here the full approximation takes each frequency as a straight line in the strain. In our test on seven cubic crystals, a fifth to a third of its rise over the first-order value came from that simplification.", "This first-order formula was chosen here over the full quasi-harmonic one because it matched measured expansions better, and this crystal may have been among those compared."]}, "caution": "Some of these results are doubtful; see the notes after them.", "structure": {"cell": {"a": 3.478}, "sites": [["Ni", "4a", 0, 0, 0]], "relaxed_in": "r²SCAN", "starting_structure": "a measured one from the Crystallography Open Database"}, "values": {"mean_linear_thermal_expansion_at_300_K_by_PBEsol_in_10⁻⁶/K": 10.6, "mean_linear_thermal_expansion_from_300_to_1000_K_by_PBEsol_in_10⁻⁶/K": 11.6, "mean_Grüneisen_parameter_at_300_K_by_PBEsol": 1.88, "thermal_pressure_coefficient_at_300_K_by_PBEsol_in_MPa/K": 7.12, "Reuss_bulk_modulus_at_300_K_by_PBEsol_in_GPa": "218.2 (and 228.8 at 0 K without vibrations)", "heat_capacity_at_constant_pressure_at_300_K_by_PBEsol_in_J/(K·mol_of_atoms)": 24.3, "volume_at_300_K_with_vibrations_by_PBEsol_in_Å³_per_atom": "10.5 (and 10.38 without them)", "mean_linear_thermal_expansion_at_300_K_in_the_full_quasi-harmonic_approximation_by_PBEsol_in_10⁻⁶/K": 11.2, "share_of_the_positive_part_of_the_expansion_at_300_K_that_modes_with_a_negative_Grüneisen_parameter_cancel_by_PBEsol_in_%": 0}, "notes_on_the_results": {"notes": ["Thermal expansion, quasi-harmonic to first order, in the DFT code with PBEsol, after relaxing the crystal again in that method, to 10.38 Å³ per atom. Its largest moment there is 0.67 μB, where r²SCAN gave 0.81. The phonons are frozen waves at 6 special wavevectors, in supercells of up to 6 atoms, with the crystal pulled and pushed by up to 0.8%. The wavevectors were chosen by the learned potential PET-OMat, which gives 11.0 × 10⁻⁶/K for the mean coefficient, on a structure that the potential relaxed and DFT didn't. In our tests such a set typically missed a denser one's mean coefficient by 1%, and one time in ten by 4%.", "At 300 K the mean linear coefficient is 10.6 × 10⁻⁶/K. The mean coefficient is 5.5 at 100 K, 9.4 at 200 K, 11.1 at 400 K, 11.4 at 500 K, 11.8 at 700 K, 12.2 at 1000 K and 12.5 at 1300 K, and averages 11.6 from 300 to 1000 K. The modes and the stiffness are kept as at 0 K, so a real crystal's coefficient usually rises further when hot.", "At 300 K the coefficient is the mean Grüneisen parameter, 1.88, times the heat capacity, 3.80 J/(K cm³), over three times the bulk modulus, 223.7 GPa by Reuss's bound, all at the volume that zero-point motion gives at 0 K. The first two multiply to the thermal pressure coefficient, by which the pressure rises at fixed volume: 7.12 MPa/K. The full quasi-harmonic approximation, which lets the crystal soften as it swells, gives 11.2 × 10⁻⁶/K, which is no surer. Here the full approximation takes each frequency as a straight line in the strain. In our test on seven cubic crystals, a fifth to a third of its rise over the first-order value came from that simplification.", "The lowest third of the modes, at 150 cm⁻¹ on average, have a Grüneisen parameter of 1.65, and add 3.1 × 10⁻⁶/K to the mean coefficient. For the middle third (215 cm⁻¹) those are 1.91 and 3.4, and for the highest (274 cm⁻¹) 2.23 and 3.8. In our test, a finer set of wavevectors typically moved such a parameter by under 0.1, but by up to 0.4, and a frequency by up to 6%. The electrons add 0.3 × 10⁻⁶/K to the mean coefficient. No mode at these wavevectors has a negative Grüneisen parameter.", "Zero-point motion changes the static crystal's volume by +0.54%, and warming to 300 K by a further +0.60%, which makes 10.50 Å³ per atom. That takes the bulk modulus from the static crystal's 228.8 GPa to 218.2. The heat capacity at 300 K is 23.9 J/(K·mol of atoms) at constant volume, and 24.3 at constant pressure. Of each, 1.1 is the electrons'.", "The calculated modes' frequencies follow, in cm⁻¹ at the volume of 0 K, with each one's Grüneisen parameter under an even pressure in brackets. At q = (1/6, 1/6, 1/6), which stands for 7.4% of the zone: 2 × 80 (1.44), 172 (2.03). At L, which stands for 3.7% of the zone: 2 × 154 (1.62), 309 (2.33). At q = (1/2, 1/6, 1/6), which stands for 22.2% of the zone: 160 (1.74), 164 (1.66), 256 (2.14). At q = (1/2, 1/2, 1/6), which stands for 22.2% of the zone: 155 (1.56), 200 (1.93), 286 (2.25). At q = (5/6, 1/6, 1/6), which stands for 22.2% of the zone: 208 (1.84), 230 (1.97), 286 (2.26). At q = (5/6, 1/2, 1/6), which stands for 22.2% of the zone: 203 (1.75), 237 (2.14), 276 (2.28). Here q is in the reciprocal axes of the conventional cell.", "In DFT the crystal is stable at the wavevectors that were calculated, near the volume that zero-point motion gives it, and hasn't been tested elsewhere. The electrons are smeared by 0.25 eV, which can hide an instability that comes from states near the Fermi level. The crystal is stable throughout the zone in the learned potential PET-OMat, on a structure that the potential relaxed and DFT didn't. Left out are defects, melting and other changes of phase, and any anharmonicity beyond the modes' shift with strain. The spins keep their order at 0 K, so what its loss does to the volume, which makes Invar and other magnets shrink, is left out too. In our test the first-order coefficient in plain PBEsol was 12% too low for Ti, and 14% for Cu."], "on_the_method": {"caveats": ["The crystal is stable throughout the zone in the learned potential PET-OMat, on a structure that the potential relaxed and DFT didn't. Left out are defects, melting and other changes of phase, and any anharmonicity beyond the modes' shift with strain. The spins keep their order at 0 K, so what its loss does to the volume, which makes Invar and other magnets shrink, is left out too. In our test the first-order coefficient in plain PBEsol was 12% too low for Ti, and 14% for Cu.", "The wavevectors were chosen by the learned potential PET-OMat, which gives 11.0 × 10⁻⁶/K for the mean coefficient, on a structure that the potential relaxed and DFT didn't. In our tests such a set typically missed a denser one's mean coefficient by 1%, and one time in ten by 4%.", "For the middle third (215 cm⁻¹) those are 1.91 and 3.4, and for the highest (274 cm⁻¹) 2.23 and 3.8. In our test, a finer set of wavevectors typically moved such a parameter by under 0.1, but by up to 0.4, and a frequency by up to 6%."]}}, "run_times": {"this_calculation": ["PBEsol single point, 19 runs (spin-polarised): from 2 s (1 atom, 9×9×9 k-mesh) to 3.6 min (6 atoms, 504 k-points) on 4 vCPUs, summing to 19 min.", "PBEsol relaxation, 2 runs (1 atom, spin-polarised): 6 s (20×20×20 k-mesh, 5 steps) and 8 s (27×27×27 k-mesh, 3 steps) on 4 vCPUs (AMD EPYC).", "The learned potential PET-OMat, relaxation, and quasi-harmonic phonons in supercells (1-atom unit cell): 27 s on 4 vCPUs (AMD EPYC).", "Together these used 78 vCPU-minutes."]}}